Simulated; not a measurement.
{"formula": "La3AlGe", "space_group": "C2/m", "property": "Bader charges", "method": {"name": "r²SCAN, with Bader's analysis of the density", "program": "our DFT code", "known_error": "In our tests on over 100 crystals, our DFT code's and VASP's mean charges of an element differed by 0.01 e in the median, and by about 0.3 e at most, in perchlorates, where our DFT code's match a calculation with all the electrons."}, "notes": ["Sites are numbered by element in the order of the structure's list, and are given only where an element's atoms differ by 0.05 e or more.", "A Bader charge is not an oxidation state: in a salt it's usually smaller, and in an alloy it also counts how the atoms share the space.", "Our own script averages the atoms' charges, and gives any maximum of the density on a bond between two like atoms of a non-metal or metalloid to those atoms.", "Electrons between the atoms, as in an electride, count as an atom's unless the density has a maximum there."], "caution": "The crystal's structure or ground state is in some doubt; see the notes after the results.", "values": {"mean_charges_e": {"La": 0.99, "Al": -1.15, "Ge": -1.83}, "charges_of_unlike_sites_e": {"La1": 1.13, "La2": 1.23, "La3": 0.62}, "mean_basin_volumes_Å3": {"La": 29.2, "Al": 29.8, "Ge": 35.0}}, "structure": {"cell": {"a": 16.314, "b": 4.249, "c": 8.833, "beta": 94.77}, "sites": [["La", "4i", 0.0467, 0, 0.1649], ["La", "4i", 0.2356, 0, 0.8226], ["La", "4i", 0.4077, 0, 0.4288], ["Al", "4i", 0.2119, 0, 0.4332], ["Ge", "4i", 0.3919, 0, 0.071]], "relaxed_in": "r²SCAN", "starting_structure": "a calculated one from the Alexandria database"}, "ground_state": {"method": "r²SCAN", "program": "our DFT code", "energy_above_hull_meV_per_atom": 79, "magnetic_order": "ferromagnetic", "kind_of_order_is_decided_in_this_method": false}, "notes_on_the_results": {"notes": ["The remaining notes are on the crystal's structure and ground state.", "Another structure of this formula, one from Alexandria in space group Fmmm, lies 36 meV per atom below the crystal.", "The magnetic order is undecided, since the lowest states are too close to rank with confidence. DFT often gives a metal weak moments that the real one lacks, so this one's may not be real."]}, "run_times": {"this_property": ["Our DFT code, r²SCAN single point with Bader charges (10 atoms, 360 k-points, spin-polarised): 92 s on 16 vCPUs (Intel Xeon)."]}}